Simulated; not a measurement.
{"formula": "Nb2RuAu", "space_group": "P4/mmm", "property": "electric field gradients and quadrupole couplings", "method": {"name": "r²SCAN", "program": "dft", "known_error": "These runs use's own PAW data, which differ from the ground state's."}, "notes": ["The gradients are for atoms at rest. Vzz is the tensor's principal value of largest size. A coupling is the size of eQVzz/h, for the isotope's tabulated quadrupole moment Q (Stone, IAEA, INDC(NDS)-0833, 2021).", "Spin–orbit coupling is left out, which can move the gradients at and beside Au. In our tests it moved some heavy elements' by next to nothing, and Bi's in Bi₂Se₃ by over half."], "caution": "Some of these results are doubtful; see the notes after them.", "values": {"sites": {"Nb": {"Vzz_1e21_V_per_m2": -0.27, "asymmetry": 0.21, "isotope": "93Nb", "quadrupole_coupling_size_MHz": 2.07, "highest_NQR_line_MHz": 0.343}, "Ru": {"Vzz_1e21_V_per_m2": -1.35, "asymmetry": 0.0, "isotope": "101Ru", "quadrupole_coupling_size_MHz": 15.0, "highest_NQR_line_MHz": 4.51}, "Au": {"Vzz_1e21_V_per_m2": -4.51, "asymmetry": 0.0, "Vzz_axis": "along c", "isotope": "197Au", "quadrupole_coupling_size_MHz": 59.6, "highest_NQR_line_MHz": 29.8}}}, "structure": {"cell": {"a": 4.023, "c": 4.028}, "sites": [["Nb", "2e", 0, 0.5, 0.5], ["Ru", "1a", 0, 0, 0], ["Au", "1c", 0.5, 0.5, 0]], "relaxed_in": "r²SCAN", "starting_structure": "a calculated one from the Alexandria database"}, "ground_state": {"method": "r²SCAN", "program": "dft", "energy_above_hull_meV_per_atom": 49, "magnetic_order": "none"}, "notes_on_the_results": {"notes": ["By Löwdin's projections in the DFT code, Au's d orbitals hold 9.42 electrons, and dxy + dx²−y² − (dxz + dyz)/2 − dz² is +0.01, with z along the axis of Vzz. These counts move charge from anions to cations, so they compare only between sites with like neighbours, and to about 0.03 electron. A positive imbalance makes Vzz more positive, but uneven p orbitals, which aren't counted, often outweigh it.", "The gradient at Au is less sure than the known error says. Those of linear gold(I) were 11 to 38% too small, and those of square-planar gold(III) up to 1.9 mm/s off, most of all where the measured one is near zero.", "At Nb and Ru, a coarser mesh of k-points may change the gradient by up to a quarter, or by 0.04 × 10²¹ V/m² where it is small."]}, "run_times": {"this_property": ["r²SCAN single point with electric field gradients (4 atoms, 14,896 k-points): 2.2 min on 4 vCPUs (Intel Xeon).", "r²SCAN single point with electric field gradients on a coarser k-mesh as a check (4 atoms, 5,600 k-points): 53 s on 4 vCPUs (Intel Xeon).", "r²SCAN single point (4 atoms, 3,168 k-points): 17 s on 4 vCPUs (AMD EPYC).", "Together these used 13 vCPU-minutes."]}}